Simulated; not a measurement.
{"formula": "Sr3In7Ga2", "space_group": "Cmmm", "property": "orbital make-up of the electronic states", "method": {"name": "r²SCAN, with Löwdin's projections of the states", "program": "our DFT code", "known_error": "In our tests on 61 crystals, our DFT code and VASP agreed within 0.05 eV on a centre and 1 point on a share nine times in ten, but another choice of orbitals often changes a share by 10 to 60% of itself, and typically moves a centre by 0.1 eV, or by 0.3 for an early metal's d and 0.7 for a metal's p."}, "notes": ["Our DFT code projects the states on free atoms' orbitals, made orthogonal by Löwdin's method, and our own script averages over energy, so counts and shares are approximate.", "A shell's centre is the mean energy of the middle 80% of its filled states, over all its element's atoms, and its marks are the means around their 10% and 90% points. Its count includes its share of the bonds, so a formally empty shell has one too.", "Energies are from the Fermi level, and states are counted down to −17 eV. A shell may have gaps between its marks, so its centre is a mean and needn't be a level. Weight in a distant band can pull a mark far out, and the centre too.", "Densities of states are of both spins, and are converged to about 5%, except beside narrow peaks and in dips. Those at the Fermi level are averaged over about 0.1 eV, so beside a steep edge they take in its tail.", "The rest of the states lies in shells that aren't named, such as most elements' outer s, or in no orbital, as between the atoms. Most metals' empty p shells aren't projected on, so their neighbours' counts and shares take in part of that weight.", "The empty d shell of Sr is projected on for the shares, and not for the counts.", "The d shell of Sr is wide enough to take in part of the neighbours' states, so its weight at the Fermi level can be too high.", "These states are calculated without spin–orbit coupling, which would split In 5p."], "structure": {"cell": {"a": 4.763, "b": 29.793, "c": 4.714}, "sites": [["Sr", "2a", 0, 0, 0], ["Sr", "4j", 0, 0.319, 0.5], ["In", "2c", 0.5, 0, 0.5], ["In", "4i", 0, 0.2262, 0], ["In", "4i", 0, 0.4169, 0], ["In", "4j", 0, 0.083, 0.5], ["Ga", "4i", 0, 0.1364, 0]], "relaxed_in": "r²SCAN", "starting_structure": "a calculated one from the Alexandria database"}, "values": {"filled_shells": {"In 5s": {"electrons_per_atom": 1.2, "centre_eV": -5.29, "lower_mark_eV": -8.3, "upper_mark_eV": -1.5}, "In 5p": {"electrons_per_atom": 2.2, "centre_eV": -2.57, "lower_mark_eV": -6.9, "upper_mark_eV": -0.5}, "Ga 4s": {"electrons_per_atom": 1.2, "centre_eV": -6.57, "lower_mark_eV": -8.9, "upper_mark_eV": -2.6}, "Ga 4p": {"electrons_per_atom": 2.4, "centre_eV": -3.05, "lower_mark_eV": -6.6, "upper_mark_eV": -0.7}}, "states_at_the_fermi_level_per_eV_per_atom": 0.42, "mean_states_per_eV_per_atom_in_ranges_from_the_fermi_level": {"−1.5 to 0 eV": 0.47, "−0.3 to 0 eV": 0.44, "0 to 0.3 eV": 0.43, "0 to 1.5 eV": 0.4}, "shares_at_the_fermi_level_percent": {"In 5p": 48, "Sr 4d": 25, "In 5s": 12, "Ga 4p": 10, "Ga 4s": 1, "the rest": 3}, "states_at_the_fermi_level_per_eV_per_atom_of_its_element": {"Sr 4d": 0.42, "In 5s": 0.088, "In 5p": 0.34, "Ga 4s": 0.033, "Ga 4p": 0.25}}, "ground_state": {"method": "r²SCAN", "program": "our DFT code", "energy_above_hull_meV_per_atom": 80, "magnetic_order": "none"}, "notes_on_the_results": {"notes": ["Within 1.5 eV of the Fermi level the density of states, per eV and atom and averaged over about 0.1 eV, is highest (0.53) at −1.45 eV. Within 1.5 eV of the Fermi level it is lowest (0.33) at +1.05 eV.", "The remaining notes are on the crystal's structure and ground state.", "The crystal's relaxation began in space group P2/m with 12 atoms in the primitive cell, and ended within 0.03 Å of the higher symmetry of space group Cmmm."]}, "run_times": {"this_property": ["Our DFT code, r²SCAN single point with density of states, 2 runs (12 atoms, 192 k-points, 980-point k-mesh for the density of states): 48 to 54 s each on 16 vCPUs (AMD EPYC).", "Of these, the runs added for the analysis of the shells (methods run: r²SCAN) used 13 vCPU-minutes.", "Of these, the runs added for the analysis of the Fermi level (methods run: r²SCAN) used 14 vCPU-minutes.", "A calculation may also rest on runs that weren't added for it."]}}